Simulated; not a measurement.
{"property": "adsorption energy beyond DFT", "adsorbate": "SiH4", "adsorbate_name": "silane", "adsorbate_formula": "H4Si", "surface": "bare rutile TiO₂(110)", "series": ["Adsorption of the hydrides of Si, P, S and Cl on bare rutile TiO₂(110), changing the element", "Adsorption of the chlorosilanes on bare rutile TiO₂(110), changing the number of Cl", "Adsorption of the methylsilanes on bare rutile TiO₂(110), changing the number of methyl groups", "Adsorption of the dimethylaminosilanes on bare rutile TiO₂(110), changing the number of amino groups", "Adsorption of the compounds SiX4 on bare rutile TiO₂(110), changing the ligands", "Adsorption of the compounds MH4 on bare rutile TiO₂(110), changing the central atom M", "Adsorption of SiH4 on the bare (110) faces of rutile oxides, changing the metal", "Adsorption of SiH4 on bare TiO₂ and SrTiO₃, changing the form and face", "Adsorption of SiH4 on rutile TiO₂(110), changing how the surface is ended"], "definition": "The energy of the slab with one adsorbate, less those of the relaxed clean slab and the free adsorbate, so that a negative one means binding. It has no zero-point, thermal or spin–orbit term.", "slab": "The slab was cut from the bulk crystal, with 3 trilayers, of which the lowest is held. Its back has split water, which stands in for the crystal below. Its cell has 78 O, 12 H and 36 Ti, and one adsorbate on one side, which is 0.87 per nm².", "structures": "A value beyond DFT is from single points on r²SCAN+rVV10's lattice and structures, and not at its own minimum. The structure with the adsorbate is the lowest found in which it stays whole, from poses that learned potentials proposed. Its H is near enough to the surface's Ti for a long or partial bond.", "methods": {"RPA": "Exact exchange and the RPA's correlation on PBEsol's orbitals, with PAW, cutoffs of 570 eV for the orbitals and 200 eV for the response, and the DFT code's own corrections for that cutoff and for the mesh. It takes the whole slab, without spin, in a cell 24 Å high, with the k-point (0.5, 0.5), and the free adsorbate in a box. rSE adds renormalised single excitations.", "the functionals": "Plane-wave PAW DFT, with a dipole correction and Gaussian smearing of 0.01 eV, extrapolated to none. r²SCAN+rVV10 relaxed the slabs at a cutoff of 570 eV with a shifted 2×2 mesh. rev-vdW-DF2, RPBE-D3, HSE06-D3 and ωB97M-V are self-consistent single points on those structures, at 510 eV (570 for ωB97M-V). D3 is the dftd3 library's, with zero damping for RPBE and Becke–Johnson damping for HSE06. The free adsorbate is in a box, at Γ. The DFT code's cutoffs are the middle of a smooth edge, and its single points have its search for lower electronic states. The slab's runs have no spin, and that with the adsorbate was tested for a magnetic state."}, "known_errors": {"beyond DFT": "This sort of face and adsorbate is unchecked against measurements. Against 13 measured energies of small molecules on bare TiO₂, RPA+rSE erred by 0.23 eV (29%) on average, nearly all by binding too strongly, which missed our marks; RPA erred by 0.06 eV (8%) on average, which met our marks; r²SCAN+rVV10 erred by 0.14 eV (18%) in the same cases. rSE can overshoot in bonds to a metal with an empty d shell. In 76 adsorptions on covalent faces, mostly weak ones (with a median of 0.4 eV), correcting a cluster to CCSD(T) moved RPA+rSE by 0.03 eV (6%) on average, and the RPA alone lay 0.09 eV (17%) from the result. In tests of convergence alone, a finer mesh or a higher response cutoff moved the RPA by 0.01 eV (1%) on average.", "the functionals": "Against 25 measured energies of small molecules on bare MgO, TiO₂ and ZnO, r²SCAN+rVV10 passed our check. It missed them by 0.12 eV on average (20% of their mean), always binding too strongly, and changes between like cases by 0.08 eV (23%). The other methods' errors in the energies were 9% in rev-vdW-DF2, 17% in RPBE-D3, 24% in HSE06-D3 and 19% in ωB97M-V. None of those adsorbates had Si, so this case counts as unchecked. In 76 adsorptions of molecules on silicon and, less often, its oxide and nitride, mostly weak ones, the mean differences from our values corrected to CCSD(T) were 8% (0.05 eV) for r²SCAN+rVV10, 10% for rev-vdW-DF2, 12% for ωB97M-V, 15% for RPBE-D3 and 17% for HSE06-D3. In 70 random cases, two searches that were at least as thorough as this one differed by over 0.05 eV in five (by up to 1.2 eV, or about 50%), and in a sixth only one of them found a minimum with the molecule whole. So a lower structure is missed in a few per cent or more. In 25 cases, 1.3 to 2 times the area moved the energy by 0.02 eV on average (1%), and 0.19 at most. In 27 cases on nine crystalline faces, a slab half as thick again moved it by 0.01 eV on average (1%) and 0.08 at most, but on rutile TiO₂(110) the thickness moved it by up to 0.3 eV (12%)."}, "notes": ["Binding on this face swings with the number of layers. On the bare slab, split water is bound about 0.1 eV (8%) more strongly than the mean for six and seven layers, and NH₃ within 2% of it. The slab's highest filled level lies in its lower half, about 0.3 eV inside the upper half's gap.", "In r²SCAN+rVV10 the search also met a lower product of a reaction, so the whole adsorbate is at best metastable."], "doubts": ["Some of these results are doubtful; see the notes after them."], "adsorption_energy_eV": {"RPA+rSE": -0.55, "RPA": -0.36, "r²SCAN+rVV10": -0.48, "rev-vdW-DF2": -0.4, "RPBE-D3": -0.44, "HSE06-D3": -0.57, "ωB97M-V": -0.51}, "agreement": "All the methods agree on the sign.", "parts_of_RPA+rSE_eV": {"without_correlation": 0.33, "RPA_correlation": -0.69, "single_excitations": -0.19}, "structure": {"about": "In Å, from the slab's nearest atom, with z along the outward normal.", "cell_ang": [[10.972, 0.0, 0.0], [3.312, 10.46, 0.0], [0.0, 0.0, 27.0]], "adsorbate": ["Si -1.32 -0.69 3.19", "H -0.16 -0.21 2.38", "H -2.16 0.46 3.58", "H -0.78 -1.42 4.36", "H -2.13 -1.65 2.38"], "nearest_atoms_of_the_slab": ["Ti 0.00 0.00 0.00", "Ti -2.38 -1.74 0.00", "O -0.46 -1.87 0.22", "O -1.92 0.12 0.27", "O 1.92 -0.11 0.29", "O -2.86 -3.61 0.29", "O 0.47 1.86 0.30", "O -4.30 -1.63 0.30", "O -1.91 2.60 1.42", "O -4.29 0.87 1.42", "O -0.48 -4.34 1.42", "O 1.90 -2.60 1.42", "Ti -3.11 1.75 0.35"]}, "notes_on_the_results": {"doubts": ["In the product from another start the highest filled level lies on the slab, and in HSE06 is 3.4 eV above that of the clean one, when both are counted from the vacuum on the slab's far side. That is close to the clean one's gap on the relaxations' mesh (3.5 eV), given that a transfer of charge also shifts the bands. So electrons have probably gone into the slab's conduction band. That energy may then depend more than usual on the coverage and the functional, and a self-trapped state, which could be lower, wasn't searched for."]}, "run_times": ["the RPA on PBEsol's orbitals, in the DFT code, 2 runs (126 to 131 atoms): 60 to 64 s each on one H200.", "the RPA on PBEsol's orbitals, for the free adsorbate, in the DFT code (5 atoms): 13 s on one H200."]}